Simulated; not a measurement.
{"material": "amorphous SiO₂/largely crystalline HfO₂ with an oxide layer of 75% Ca and 25% Sn", "family": "dipole layers between amorphous silica and largely crystalline hafnia", "design": {"dopant": "Sn", "codopant": "Ca", "share": 75}, "added_cations_1e14_per_cm2": {"Ca": 5.44, "Sn": 1.81}, "method": "Learned potentials made this structure. NEP89 quenched the two films, and PET-MAD relaxed them, and then, with every mass set to 25 u, melted the middle of the stack at 5000 K, held it at 3200 K for 4.5 ps, cooled it to 1400 K in 9 ps and then to 100 K, and relaxed it. r²SCAN at 500 eV (PAW, Γ point, dipole correction) then relaxed it for up to 12 steps, towards 0.12 eV/Å. Atoms tagged 0 stayed where the potentials put them, and those tagged 2 moved as one body. The undoped stacks' and crystalline oxides' values were calculated beforehand in the DFT code, with the same PAW files. A threshold shift is the vacuum step of a blank, which is the same stack with a layer of HfO₂, less this stack's.", "check_against_measurements": "This method missed its check: for six elements, differences between mean shifts were 0.32 V off, where 0.25 was allowed and predicting no change gives 0.44. That supports a large change's direction, and not its size. The other quantities are unchecked. No measured shift was compared for Ca. No measured shift was compared for Sn.", "limits": "There is no silicon channel, gate metal or fixed charge, and the layer was put at the interface by hand. The potentials have no explicit long-range electrostatics. PET-MAD's energies favour large dipoles more than r²SCAN's do, so it probably exaggerates differences between layers. The slab's free faces can set its gap. The melt's height is fixed by an assumed volume for each oxide, which the added thickness mostly repeats.", "note": "This is one small glass. Its step scatters from glass to glass by 0.6 to 1.2 V, depending on the layer, so only the mean of many is a prediction. A state's shares are as the DFT code divides it among the atoms, and another division would give other shares.", "zero_of_the_shifts": "The blank only adds HfO₂ to HfO₂, which should shift nothing, yet its vacuum step lies 0.26 ± 0.05 V from that of the stack with no layer, for an unknown cause. So the zero of these shifts is unsure by about that much, and those from the blank were mostly more negative than the measured ones.", "threshold_shift_of_all_cells_V": {"mean": -0.666, "standard_error": 0.08, "cells": 123, "mean_from_the_stack_with_no_layer": -0.394}, "r2SCAN": {"vacuum_step_hafnia_less_silica_eV": -1.399, "slab_gap_eV": 3.642, "highest_filled_state_shares": {"O": 0.94, "Si": 0.05, "Hf": 0.0, "Sn": 0.0, "Ca": 0.02}, "lowest_empty_state_shares": {"O": 0.55, "Si": 0.02, "Hf": 0.16, "Sn": 0.24, "Ca": 0.04}, "threshold_shift_V": 0.228, "largest_force_left_eV_per_angstrom": 0.095, "dopants": {"Ca": {"effective_coordination_number": 4.8, "oxygen_bond_angstrom": 2.32, "share_of_its_oxygens_on_Si": 0.43, "share_of_its_oxygens_on_Hf": 0.57}, "Sn": {"effective_coordination_number": 5.4, "oxygen_bond_angstrom": 2.057, "share_of_its_oxygens_on_Si": 0.2, "share_of_its_oxygens_on_Hf": 0.7}}, "Si_O_Si_bridges": 42, "oxygens_on_one_Si": 11, "O_O_bonds": 0}, "structure_from_the_learned_potentials": {"cell_angstrom": [10.5, 10.5, 29.0], "elements": "O O O O O Si Si O O O O O O O Si O O Si O O O Si Si Si Si O O Si O O O Si O Si O O O O O O O Si O O O Si O Si O O Si Si O O Si O Si O O Si Si O O O Si O Si O O Si O Si Hf Hf Hf Hf Hf O O O O Hf O O Hf O Hf Hf Hf O O O O Hf O Hf O O O O O O O O O O O O O O O Hf Hf O Hf O Hf O O O Hf O Hf O O O O Hf O Hf O Hf Hf Hf O O O O O O O O O Hf O O Sn Ca O Ca O Ca O O O Ca Ca Sn O O Ca O", "tags": "111011110011111000011110100010110000011011011000010000010010110001100001212121212122212122111222111222212211211212212212111122111111212212212211111111111111111111", "positions_angstrom": [[3.724, 8.301, 13.454], [2.774, 7.878, 10.808], [2.124, 4.696, 10.218], [6.349, 4.383, 5.885], [6.752, 9.184, 9.069], [3.631, 7.364, 12.154], [1.739, 5.01, 11.774], [5.102, 6.86, 11.734], [3.03, 7.819, 6.238], [0.044, 4.913, 8.616], [0.031, 0.392, 9.931], [0.251, 5.463, 12.084], [7.709, 0.62, 10.601], [7.764, 6.167, 12.091], [9.003, 9.264, 15.968], [4.617, 9.996, 6.406], [5.6, 1.878, 5.892], [1.66, 4.864, 8.672], [2.139, 3.711, 7.64], [2.777, 6.022, 12.532], [7.082, 8.615, 11.559], [7.776, 2.262, 10.724], [2.486, 8.874, 9.56], [7.954, 4.515, 6.15], [6.661, 6.999, 11.308], [3.749, 8.804, 8.586], [10.024, 2.492, 7.571], [2.183, 3.877, 6.019], [3.963, 1.977, 9.986], [4.959, 3.397, 7.965], [0.97, 1.623, 11.934], [2.141, 2.1, 12.916], [3.728, 3.622, 5.589], [8.817, 10.15, 6.286], [9.662, 0.844, 5.554], [1.021, 2.878, 5.424], [1.15, 9.013, 8.584], [6.429, 2.87, 10.052], [6.606, 6.679, 9.686], [2.187, 6.271, 8.077], [4.384, 0.824, 17.64], [3.882, 0.733, 11.005], [5.723, 0.973, 8.364], [9.542, 8.445, 10.006], [0.556, 9.472, 12.272], [6.803, 7.678, 8.436], [1.872, 5.429, 5.61], [10.202, 9.527, 9.068], [5.679, 7.827, 7.267], [5.202, 10.333, 10.991], [5.149, 3.364, 6.337], [10.038, 2.383, 5.943], [9.385, 9.998, 7.787], [8.171, 4.303, 7.765], [5.798, 0.552, 6.782], [2.511, 10.352, 10.509], [9.48, 3.697, 8.513], [8.848, 3.365, 5.403], [7.77, 2.614, 12.269], [4.233, 8.568, 7.072], [6.728, 9.835, 10.531], [9.018, 3.042, 9.949], [7.244, 10.468, 6.402], [8.555, 5.945, 5.633], [9.135, 7.288, 6.352], [3.513, 1.316, 12.47], [5.276, 2.336, 9.1], [8.223, 7.359, 7.711], [0.26, 7.228, 6.53], [1.817, 6.752, 6.565], [8.934, 8.699, 5.551], [0.808, 0.151, 11.304], [0.968, 1.394, 23.16], [5.099, 5.242, 19.498], [3.563, 3.145, 22.076], [0.823, 7.955, 19.567], [8.811, 6.644, 22.052], [5.412, 0.619, 15.263], [2.446, 4.893, 21.78], [6.989, 3.439, 15.904], [7.691, 4.895, 21.768], [5.339, 4.574, 16.402], [4.933, 3.149, 23.549], [7.376, 10.139, 23.586], [6.228, 1.393, 23.172], [8.736, 3.1, 19.883], [3.564, 6.646, 22.073], [0.262, 2.23, 15.851], [8.809, 10.144, 22.051], [2.12, 3.142, 23.597], [4.252, 3.104, 19.771], [3.734, 6.701, 20.03], [1.083, 6.052, 19.137], [6.228, 4.894, 23.169], [10.178, 3.144, 23.527], [0.972, 4.892, 23.162], [0.02, 8.254, 17.846], [6.448, 4.472, 18.236], [2.53, 8.468, 18.46], [4.973, 1.401, 21.59], [4.973, 8.395, 21.589], [7.377, 6.644, 23.583], [2.118, 6.645, 23.589], [0.867, 10.332, 19.228], [7.692, 8.394, 21.765], [10.22, 1.398, 21.571], [0.802, 3.088, 19.436], [1.062, 3.985, 16.212], [10.221, 8.398, 21.572], [9.073, 6.846, 19.92], [10.316, 10.286, 16.117], [6.229, 8.392, 23.167], [10.159, 1.387, 19.434], [7.376, 3.146, 23.585], [0.972, 8.395, 23.16], [6.782, 1.501, 18.149], [3.561, 10.148, 22.072], [4.932, 10.148, 23.544], [9.559, 1.934, 17.537], [2.117, 10.145, 23.593], [6.291, 10.265, 16.904], [4.77, 6.057, 15.248], [7.916, 3.196, 17.689], [6.153, 9.715, 19.088], [10.179, 6.646, 23.527], [4.932, 6.646, 23.549], [1.862, 1.357, 17.069], [7.813, 8.423, 19.288], [9.217, 4.788, 17.713], [4.476, 8.436, 19.154], [6.181, 7.081, 19.299], [10.127, 4.753, 19.458], [8.809, 3.145, 22.052], [5.131, 1.24, 19.441], [2.445, 1.397, 21.777], [10.22, 4.893, 21.574], [9.466, 2.73, 14.516], [2.447, 8.398, 21.779], [4.971, 4.899, 21.59], [3.857, 10.217, 20.02], [10.176, 10.15, 23.526], [7.692, 1.394, 21.774], [8.798, 10.112, 19.963], [3.584, 1.164, 15.81], [4.025, 5.149, 17.847], [9.337, 7.908, 15.213], [3.714, 7.876, 15.458], [2.619, 4.889, 14.789], [7.828, 10.296, 15.422], [8.956, 4.366, 12.863], [8.024, 8.949, 17.368], [7.406, 1.72, 14.312], [2.786, 9.706, 15.79], [4.998, 8.577, 16.971], [2.075, 6.839, 15.671], [0.064, 6.393, 16.482], [2.509, 3.472, 18.042], [1.41, 9.819, 17.306], [1.956, 1.793, 14.477], [3.983, 3.22, 15.884], [9.612, 7.758, 12.08], [2.193, 3.702, 12.71]]}, "structure_after_r2SCAN": {"cell_angstrom": [10.5, 10.5, 29.0], "elements": "O O O O O Si Si O O O O O O O Si O O Si O O O Si Si Si Si O O Si O O O Si O Si O O O O O O O Si O O O Si O Si O O Si Si O O Si O Si O O Si Si O O O Si O Si O O Si O Si Hf Hf Hf Hf Hf O O O O Hf O O Hf O Hf Hf Hf O O O O Hf O Hf O O O O O O O O O O O O O O O Hf Hf O Hf O Hf O O O Hf O Hf O O O O Hf O Hf O Hf Hf Hf O O O O O O O O O Hf O O Sn Ca O Ca O Ca O O O Ca Ca Sn O O Ca O", "tags": "111011110011111000011110100010110000011011011000010000010010110001100001212121212122212122111222111222212211211212212212111122111111212212212211111111111111111111", "positions_angstrom": [[3.766, 8.476, 13.329], [2.766, 7.908, 10.779], [2.149, 4.737, 10.207], [6.349, 4.383, 5.885], [6.762, 9.193, 9.054], [3.664, 7.454, 12.103], [1.778, 5.115, 11.746], [5.122, 6.918, 11.696], [3.03, 7.819, 6.238], [0.044, 4.913, 8.616], [0.035, 0.421, 9.882], [0.299, 5.581, 12.062], [7.698, 0.66, 10.591], [7.783, 6.259, 12.127], [9.079, 9.473, 15.784], [4.617, 9.996, 6.406], [5.6, 1.878, 5.892], [1.66, 4.864, 8.672], [2.139, 3.711, 7.64], [2.824, 6.115, 12.508], [7.089, 8.675, 11.553], [7.766, 2.298, 10.703], [2.48, 8.902, 9.544], [7.954, 4.515, 6.15], [6.687, 7.062, 11.31], [3.749, 8.804, 8.586], [10.024, 2.492, 7.571], [2.183, 3.877, 6.019], [3.938, 1.993, 9.944], [4.959, 3.397, 7.965], [1.01, 1.736, 11.821], [2.166, 2.205, 12.822], [3.728, 3.622, 5.589], [8.817, 10.15, 6.286], [9.662, 0.844, 5.554], [1.021, 2.878, 5.424], [1.15, 9.013, 8.584], [6.414, 2.89, 10.039], [6.641, 6.696, 9.698], [2.187, 6.271, 8.077], [4.465, 1.032, 17.47], [3.879, 0.758, 10.972], [5.723, 0.973, 8.364], [9.55, 8.476, 10.041], [0.565, 9.612, 12.282], [6.803, 7.678, 8.436], [1.872, 5.429, 5.61], [10.202, 9.527, 9.068], [5.679, 7.827, 7.267], [5.188, 10.348, 10.938], [5.149, 3.364, 6.337], [10.038, 2.383, 5.943], [9.385, 9.998, 7.787], [8.171, 4.303, 7.765], [5.798, 0.552, 6.782], [2.508, 10.384, 10.484], [9.48, 3.697, 8.513], [8.848, 3.365, 5.403], [7.769, 2.72, 12.221], [4.233, 8.568, 7.072], [6.727, 9.869, 10.506], [9.024, 3.053, 9.942], [7.244, 10.468, 6.402], [8.555, 5.945, 5.633], [9.135, 7.288, 6.352], [3.533, 1.389, 12.423], [5.269, 2.337, 9.091], [8.223, 7.359, 7.711], [0.26, 7.228, 6.53], [1.817, 6.752, 6.565], [8.934, 8.699, 5.551], [0.819, 0.236, 11.257], [1.065, 1.648, 22.964], [5.173, 5.486, 19.303], [3.66, 3.399, 21.88], [0.904, 8.187, 19.386], [8.908, 6.898, 21.856], [5.486, 0.834, 15.11], [2.543, 5.147, 21.584], [7.085, 3.704, 15.725], [7.788, 5.149, 21.572], [5.421, 4.807, 16.22], [5.03, 3.403, 23.353], [7.473, 10.393, 23.39], [6.325, 1.647, 22.976], [8.813, 3.357, 19.695], [3.661, 6.9, 21.877], [0.338, 2.432, 15.709], [8.906, 10.398, 21.855], [2.217, 3.396, 23.401], [4.328, 3.352, 19.585], [3.818, 6.951, 19.834], [1.179, 6.287, 18.954], [6.325, 5.148, 22.973], [10.275, 3.398, 23.331], [1.069, 5.146, 22.966], [0.101, 8.476, 17.667], [6.532, 4.718, 18.059], [2.619, 8.706, 18.272], [5.07, 1.655, 21.394], [5.07, 8.649, 21.393], [7.474, 6.898, 23.387], [2.216, 6.899, 23.393], [0.941, 10.558, 19.06], [7.789, 8.648, 21.569], [10.317, 1.652, 21.375], [0.867, 3.333, 19.24], [1.13, 4.19, 16.061], [10.318, 8.652, 21.376], [9.171, 7.086, 19.729], [10.388, 10.495, 15.951], [6.326, 8.646, 22.971], [10.24, 1.619, 19.246], [7.473, 3.4, 23.389], [1.069, 8.649, 22.964], [6.854, 1.75, 17.95], [3.658, 10.402, 21.876], [5.029, 10.402, 23.348], [9.611, 2.152, 17.365], [2.214, 10.399, 23.397], [6.38, 10.474, 16.739], [4.837, 6.292, 15.086], [7.998, 3.456, 17.511], [6.25, 9.959, 18.895], [10.276, 6.9, 23.331], [5.029, 6.9, 23.353], [1.939, 1.574, 16.944], [7.894, 8.66, 19.109], [9.302, 5.035, 17.522], [4.562, 8.678, 18.97], [6.273, 7.321, 19.113], [10.212, 5.003, 19.269], [8.906, 3.399, 21.856], [5.218, 1.484, 19.248], [2.542, 1.651, 21.581], [10.317, 5.147, 21.378], [9.522, 2.917, 14.402], [2.544, 8.652, 21.583], [5.068, 5.153, 21.394], [3.954, 10.463, 19.828], [10.273, 10.404, 23.33], [7.789, 1.648, 21.578], [8.877, 10.368, 19.766], [3.667, 1.374, 15.659], [4.104, 5.386, 17.652], [9.406, 8.133, 14.987], [3.775, 8.087, 15.327], [2.689, 5.087, 14.692], [7.895, 10.49, 15.252], [8.988, 4.469, 12.773], [8.112, 9.136, 17.178], [7.44, 1.925, 14.237], [2.863, 9.92, 15.635], [5.084, 8.796, 16.803], [2.141, 7.055, 15.542], [0.119, 6.614, 16.303], [2.59, 3.703, 17.883], [1.487, 10.047, 17.14], [1.973, 1.907, 14.377], [4.066, 3.432, 15.717], [9.634, 7.888, 12.174], [2.237, 3.804, 12.659]]}, "run_times": ["melt and quench of 2 cells with the learned potential PET-MAD, 64 runs (162 atoms): 1,901 to 6,134 s each on 4 vCPUs (AMD EPYC, Intel Xeon).", "r²SCAN relaxation, 128 runs (162 atoms): 123 to 1,045 s each on 16 vCPUs (AMD EPYC, Intel Xeon).", "HSE06 single point, 4 runs (162 atoms): 644 to 1,051 s each on 16 vCPUs (Intel Xeon)."]}